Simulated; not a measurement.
{"formula": "CoGe", "space_group": "Pnma", "property": "altermagnetism and spin splitting", "method": {"name": "r²SCAN", "program": "dft", "known_error": "Its classing of a given order agreed with a second analysis for all 137 antiferromagnets in our tests, so it is as sure as the calculated order and structure."}, "notes": ["The remaining notes are on the crystal's structure and ground state.", "r²SCAN can choose the wrong magnetic order, or give one to a crystal that really has none."], "caution": "The crystal's structure or ground state is in some doubt; see the notes after the results.", "structure": {"cell": {"a": 5.471, "b": 3.121, "c": 6.116}, "sites": [["Co", "4c", 0.0026, 0.25, 0.1984], ["Ge", "4c", 0.1947, 0.25, 0.5659]], "relaxed_in": "r²SCAN", "starting_structure": "a calculated one from the Alexandria database"}, "values": {"is_altermagnet": false, "largest_spin_moment_within_a_sphere_μB": 1.02, "best_other_order_less_best_altermagnet_meV_per_magnetic_atom": -57}, "ground_state": {"method": "r²SCAN", "program": "dft", "energy_above_hull_meV_per_atom": 0, "magnetic_order": "antiferromagnetic"}, "notes_on_the_results": {"notes": ["In the calculated order, spins are opposed in all of the Co–Co pairs at 2.81 Å and in all at 2.89 Å. The real crystal's pattern can be another.", "It isn't an altermagnet, since an inversion takes one spin's atoms to the other's, which makes the two spins' bands the same at every k-point. Of the orders that were searched, the best altermagnet lies 57 meV per Co higher. That compares the best order of each sort on the structure and k-points of the search's rougher runs, and so leaves out what each gains by relaxing.", "The remaining notes are on the crystal's structure and ground state.", "Calculated moments can open a gap as narrow as this crystal's in one that is really a metal, as r²SCAN's do in TaSe₂, though a real gap may also be wider."]}}